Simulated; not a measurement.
{"formula": "Ti6Rh2Al", "space_group": "C2/m", "property": "relaxed structure and formation energy", "method": {"name": "r²SCAN", "program": "dft", "known_error": "On alloys and other crystals with few anions or none in our tests, it missed measured formation enthalpies by 0.05 eV per atom and volumes by 1.5% on average. Its competing phases and elements may have used any of our builds. Put on one zero, their energies agreed within 0.13 meV per atom in nine of ten, but about one magnetic run in fifty ended in another state."}, "notes": ["A learned potential took the relaxation's first steps, and DFT finished it. No distortion of lower symmetry was looked for, except any that an order of spins or orbitals brings, so the crystal may be unstable against one.", "The hull is built from a list of measured and predicted phases of these elements, in the same method. Most of those were relaxed by a learned potential and then loosely by DFT, which in a few left the potential's cell as it was.", "In our tests the cohesive energies of 22 transition metals missed by 0.4 eV per atom on average, and a compound carries its elements' errors in proportion.", "The states at the Fermi level are averaged over about 0.1 eV.", "A label such as Ti1 counts that element's sites, in the structure's order.", "The formation energy is relative to ω-Ti (lower in r²SCAN than its usual form), fcc Rh and fcc Al.", "Our list of phases has no other structure of this formula, so none was compared.", "r²SCAN can give a metal moments that are too large, or that the real one lacks, and can choose the wrong order."], "caution": "Some of these results are doubtful; see the notes after them.", "structure": {"cell": {"a": 9.961, "b": 3.161, "c": 9.493, "beta": 109.07}, "sites": [["Ti", "4i", 0.0108, 0, 0.3213], ["Ti", "4i", 0.3213, 0, 0.1123], ["Ti", "4i", 0.3306, 0, 0.4346], ["Rh", "4i", 0.3328, 0, 0.779], ["Al", "2a", 0, 0, 0]], "relaxed_in": "r²SCAN", "before_relaxation": {"source": "a calculated one from the Alexandria database", "space_group": "C2/m", "cell": {"a": 10.055, "b": 3.094, "c": 9.616, "beta": 108.46}, "sites": [["Ti", "4i", 0.0087, 0, 0.3269], ["Ti", "4i", 0.3218, 0, 0.1155], ["Ti", "4i", 0.3311, 0, 0.4359], ["Rh", "4i", 0.334, 0, 0.7792], ["Al", "2a", 0, 0, 0]]}}, "values": {"formation_energy_eV_per_atom": -0.48, "energy_above_hull_meV_per_atom": 86, "cohesive_energy_eV_per_atom": 5.21, "band_gap_eV": 0.0, "states_at_fermi_level_per_eV_per_atom": 0.96, "unenhanced_sommerfeld_coefficient_mJ_per_K2_per_mol_of_atoms": 2.26, "density_g_per_cm3": 6.11, "volume_Å3_per_atom": 15.69, "magnetic_order": "ferromagnetic", "kind_of_order_is_decided_in_this_method": false, "net_moment_μB_per_formula_unit": 2.39, "dimensions_of_bonding": 3, "is_polar": false, "nearest_neighbours_Å": {"Ti–Rh": 2.61, "Rh–Al": 2.72}, "neighbours": {"Ti1": "3 Rh (2 at 2.61 and 1 at 3.24 Å), 10 Ti at 2.75 to 3.47 Å and 1 Al at 3.02 Å", "Ti2": "4 Rh (2 at 2.64, 1 at 3.20 and 1 at 3.26 Å), 7 Ti at 2.66 to 3.16 Å and 3 Al (2 at 2.84 and 1 at 3.03 Å)", "Ti3": "3 Rh (2 at 2.66 and 1 at 3.26 Å) and 11 Ti at 2.82 to 3.19 Å", "Rh": "10 Ti (6 at 2.61 to 2.66 and 4 at 3.20 to 3.26 Å), 2 Al at 2.72 Å and 2 Rh at 3.16 Å", "Al": "4 Rh at 2.72 Å, 8 Ti (4 at 2.84, 2 at 3.02 and 2 at 3.03 Å) and 2 Al at 3.16 Å"}, "lowest_mixture_of_other_formulas": [{"formula": "Ti2Rh", "space_group": "I4/mmm", "share_of_atoms": 0.578, "formation_energy_eV_per_atom": -0.667, "structure_is_from": "the Materials Project"}, {"formula": "Ti3Al", "space_group": "P6_3/mmc", "share_of_atoms": 0.311, "formation_energy_eV_per_atom": -0.296, "structure_is_from": "the Materials Project"}, {"formula": "Ti13Rh8Al9", "space_group": "R3m", "share_of_atoms": 0.111, "formation_energy_eV_per_atom": -0.801, "structure_is_by_analogy": true}], "energy_above_that_mixture_meV_per_atom": 86}, "notes_on_the_results": {"notes": ["The magnetic order is undecided, since the lowest states are too close to rank with confidence."]}, "run_times": {"relaxation_and_ground_state": ["The learned potential PET-MAD, first guess at the structure, which DFT may not use (9 atoms): 9 s on 4 vCPUs (AMD EPYC).", "r²SCAN single point, 2 runs (9 atoms): 13 s (240 k-points, light settings) and 23 s (80 k-points, spin-polarised) on 4 vCPUs (Intel Xeon).", "r²SCAN single point, 30 runs: from 7 s (9 atoms, 240 k-points, spin-polarised, light settings) to 95 s (18 atoms, 144 k-points, spin-polarised, light settings) on 16 vCPUs, summing to 15 min.", "r²SCAN relaxation, 3 runs: from 17 s (9 atoms, 288 k-points, spin-polarised, 7 steps) to 1.8 min (18 atoms, 144 k-points, spin-polarised, 7 steps) on 16 vCPUs, summing to 2.5 min.", "r²SCAN single point, 5 runs (spin-polarised, light settings): from 45 s (18 atoms, 144 k-points) to 70 s (9 atoms, 240 k-points) on 16 vCPUs, summing to 4.8 min.", "r²SCAN single point with band energies (9 atoms, 960 k-points, bands at 486 k-points, spin-polarised): 39 s on 16 vCPUs (Intel Xeon).", "Together these used 6.2 vCPU-hours."]}}